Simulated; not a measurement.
{"material": "amorphous As₂₈Sb₂₀Se₅₂", "family": "chalcogenide glasses", "design": {"Ge": 0, "As": 28, "Sb": 20, "Si": 0, "Ga": 0, "chalcogens": {"Se": 100}}, "nominal_atomic_percent": {"As": 28, "Sb": 20, "Se": 52.0}, "method": "One small cell of this glass, which a learned potential quenched from the melt. r²SCAN-D3 in the DFT code relaxed the atoms without spin, in a cell whose volume the potential had set, and HSE06 was run on the result. A gap lies between a cell's highest filled and lowest empty levels at Γ. The gap without tail states leaves about four orbitals per hundred atoms out of each band. The formation energy is from the elements' crystals, with no correction. The quench is many orders of magnitude faster than any real melt's, and the glass has no hydrogen or pores, so a deposited film may be denser or lighter. This composition may crystallise or unmix when it is really melted. In tests r²SCAN-D3 lowered the potential's resting cells by 20 to 75 meV/atom, so the potential's structures are approximate. No glass with Sb and without Ge was compared with measurements. In such selenides this potential has given Sb four Se at 2.72 Å, where measured Ge–Ga–Sb–Se glasses have three at 2.58 Å, so this network may be its artefact.", "check_against_measurements": "None of these values has been checked against measurements.", "atoms_in_the_cell": {"As": 22, "Sb": 16, "Se": 41}, "shows_crystalline_order": false, "formation_energy_ev_per_atom": -0.09, "r2scan_gap_ev": 1.082, "r2scan_gap_without_tail_states_ev": 1.57, "hse06_gap_ev": 1.421, "hse06_gap_without_tail_states_ev": 1.971, "relaxation": {"converged": true, "steps": 20, "energy_change_ev": -2.216, "largest_force_left_ev_per_angstrom": 0.053}, "structure_from_the_learned_potential": {"cubic_cell_side_angstrom": 13.395, "positions_angstrom": {"As": [[1.562, 9.387, 1.423], [8.543, 3.471, 11.511], [11.716, 8.353, 5.515], [5.535, 4.115, 9.082], [4.62, 12.622, 10.364], [5.842, 12.849, 1.868], [10.552, 0.445, 1.844], [11.18, 4.437, 6.95], [10.577, 8.552, 1.926], [11.628, 1.413, 11.995], [3.413, 5.655, 12.181], [7.144, 13.387, 13.19], [8.16, 7.919, 2.084], [6.117, 11.473, 11.955], [9.303, 12.246, 0.297], [5.412, 10.382, 1.646], [3.819, 10.389, 9.667], [6.85, 9.572, 3.497], [3.171, 8.567, 4.325], [6.948, 11.757, 6.674], [6.172, 10.224, 8.61], [2.004, 7.704, 11.582]], "Sb": [[8.592, 5.776, 4.918], [11.889, 6.472, 10.846], [7.08, 1.988, 4.313], [10.901, 13.141, 8.083], [3.957, 4.876, 5.564], [13.392, 1.674, 5.782], [8.114, 7.253, 11.51], [4.032, 0.421, 6.44], [1.268, 0.556, 2.539], [10.683, 10.779, 3.472], [0.371, 11.521, 9.679], [1.625, 4.376, 0.365], [4.922, 4.444, 2.124], [2.661, 2.003, 10.249], [4.84, 6.749, 9.436], [1.093, 5.46, 8.275]], "Se": [[3.499, 2.647, 0.888], [3.053, 9.401, 12.914], [6.533, 0.604, 7.436], [13.256, 5.305, 5.986], [9.812, 6.411, 7.157], [2.272, 11.055, 7.953], [7.771, 11.033, 10.252], [11.333, 6.93, 3.531], [10.289, 8.485, 10.866], [13.009, 10.048, 4.353], [2.798, 13.264, 11.796], [13.392, 2.623, 3.319], [0.813, 3.386, 11.503], [10.141, 12.918, 11.542], [11.831, 10.726, 8.148], [4.954, 3.005, 11.145], [2.954, 3.1, 7.21], [1.405, 13.003, 5.037], [9.62, 9.592, 5.51], [13.231, 7.66, 8.954], [9.262, 5.367, 12.89], [4.481, 1.659, 4.17], [13.294, 0.578, 8.898], [6.478, 4.581, 6.222], [7.192, 3.22, 1.973], [10.631, 2.445, 0.537], [3.181, 6.869, 7.326], [4.875, 11.406, 5.578], [6.794, 7.966, 8.083], [11.179, 0.271, 5.557], [10.629, 2.944, 10.403], [2.081, 7.334, 2.545], [5.263, 6.183, 0.169], [7.887, 4.579, 9.464], [3.188, 10.66, 2.905], [7.696, 9.056, 0.062], [10.08, 3.656, 4.925], [12.62, 12.637, 1.445], [0.001, 7.302, 12.869], [5.41, 7.703, 4.061], [7.661, 12.922, 3.397]]}}, "structure_relaxed_by_dft": {"cubic_cell_side_angstrom": 13.395, "positions_angstrom": {"As": [[1.577, 9.303, 1.673], [8.568, 3.444, 11.532], [11.741, 8.247, 5.62], [5.568, 4.019, 9.054], [4.773, 12.699, 10.494], [5.745, 12.937, 1.776], [10.743, 0.448, 2.039], [10.925, 4.271, 6.74], [10.619, 8.735, 1.913], [11.692, 1.295, 12.07], [3.151, 5.772, 12.138], [7.375, 13.394, 13.306], [8.221, 8.169, 1.889], [6.29, 11.493, 12.026], [9.46, 12.168, 0.592], [5.241, 10.44, 1.525], [4.082, 10.366, 9.852], [6.803, 9.723, 3.315], [3.523, 7.739, 4.543], [7.164, 12.237, 5.646], [6.101, 10.257, 8.385], [1.712, 7.798, 11.595]], "Sb": [[8.879, 6.007, 4.41], [11.639, 6.425, 10.618], [6.814, 2.546, 4.592], [10.983, 13.055, 8.284], [3.626, 4.892, 5.403], [0.186, 1.666, 6.036], [7.953, 7.213, 11.369], [4.075, 0.454, 6.526], [1.49, 0.454, 2.756], [10.783, 10.83, 3.643], [0.487, 11.379, 9.853], [1.518, 4.442, 0.374], [4.779, 4.914, 2.135], [2.783, 1.885, 10.374], [4.679, 6.653, 9.531], [0.855, 5.088, 8.343]], "Se": [[3.512, 2.908, 1.027], [2.663, 9.526, 12.942], [6.791, 0.716, 7.095], [13.124, 4.989, 5.928], [9.667, 6.338, 6.874], [2.442, 10.925, 8.181], [7.698, 10.987, 10.111], [11.329, 6.977, 3.431], [9.981, 8.322, 10.198], [13.032, 9.993, 4.541], [2.964, 13.165, 12.006], [0.304, 2.59, 3.588], [0.878, 3.322, 11.502], [10.429, 12.576, 11.85], [12.012, 10.663, 8.208], [5.063, 2.981, 11.162], [2.838, 3.04, 7.479], [1.524, 12.915, 5.256], [9.653, 9.443, 5.583], [13.147, 7.481, 8.824], [9.251, 5.461, 12.794], [4.313, 1.812, 4.29], [13.358, 0.481, 9.136], [6.175, 4.852, 5.939], [7.084, 3.737, 2.181], [10.723, 2.356, 0.591], [2.896, 6.6, 7.551], [4.921, 11.527, 5.385], [6.417, 7.883, 8.019], [11.133, 0.473, 5.828], [10.613, 2.745, 10.447], [2.16, 7.1, 2.657], [5.016, 6.522, 0.041], [7.958, 4.55, 9.47], [3.169, 10.702, 2.817], [8.015, 9.188, 13.172], [9.997, 3.646, 4.599], [12.806, 12.655, 1.539], [13.085, 7.212, 12.747], [5.795, 7.586, 3.876], [7.601, 13.142, 3.325]]}}, "run_times": ["a learned potential's quench at 0.5 K/ps in LAMMPS, 4 melts to a run, 4 runs (400 atoms): 7,382 to 7,442 s each on 4 vCPUs (AMD EPYC).", "a learned potential's quench of 6 small cells in LAMMPS (79 atoms): 211 s on 4 vCPUs (AMD EPYC).", "r²SCAN-D3 relaxation, 6 runs (79 to 80 atoms): 166 to 687 s each on 16 vCPUs (AMD EPYC, Intel Xeon).", "r²SCAN-D3 single point, 6 runs (79 to 80 atoms): 14 to 32 s each on 16 vCPUs (AMD EPYC, Intel Xeon).", "HSE06 single point, 6 runs (79 to 80 atoms): 218 to 525 s each on 16 vCPUs (AMD EPYC, Intel Xeon)."]}